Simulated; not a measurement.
{"molecule": "CH2ClBr", "what": "The cross section and rate for the ionisation of bromochloromethane by electrons, with its polarisability, in the gas", "formula": "CH2BrCl", "about": "Each species is calculated as one molecule in vacuum, in its lowest form found. Molecules are chosen to fill series, and some have never been made.", "series": ["The ions of CClBrX2, in the gas", "The ions of CH2BrX, in the gas", "The ions of CH2ClX, in the gas", "The ions of CHₙClBr, in the gas"], "method": {"structure": "The lowest form found of the neutral, a singlet, from starts that the learned potential OrbMol-v2 proposed. It was relaxed in ωB97X-D3(BJ), in PySCF.", "cross_section": "The binary-encounter-Bethe (BEB) model of Kim and Rudd (Phys. Rev. A 50, 3954), a formula with no fitted constant, on the binding and kinetic energies of Hartree–Fock orbitals from PySCF 2.15.1. Those are in def2-TZVP. The level with the largest share (94%) of the orbital that ωB97X-D3(BJ)'s ion lacks is moved to ωB97M-V's vertical ionisation energy, as is any that lies above that, and the others keep Hartree–Fock's energies, which are often too deep. The rates depend strongly on those levels, so they're rougher than the peak. It's the total over all the ions that a collision gives, but leaves out excitation followed by autoionisation. Orbitals of like energies are listed together. Atoms beyond Ne have that basis uncontracted, and SBKJC core potentials, after Huo and Kim (Chem. Phys. Lett. 319, 576). Ionisation from those cores is left out.", "on_G₀W₀'s_levels": "The same sum, on ωB97X-D3(BJ)'s orbitals in that basis, with their binding energies from PySCF's G₀W₀ (density-fitted, by analytic continuation), and with no level moved. Each estimates a band of the photoelectron spectrum, without spin–orbit coupling, though beyond about 20 eV a real band often breaks up into satellites. Levels that DFT puts deeper than 40 eV only keep DFT's energies, and are marked so. A level's make-up is Löwdin's, in the free atoms' orbitals.", "dipole_and_polarisability": "ωB97M-V without its VV10 term, in PySCF, with all electrons in x2c-TZVPPall and diffuse functions. The polarisability is the electronic part alone, from the dipole in small static fields."}, "checks_against_measurements": ["On 13 measured peak cross sections of main-group molecules (etchants, CO2 and halides of Si, Ga, Ge and Sn), BEB on Hartree–Fock's levels is off by a mean of 1.54 Å² (20.6%), and it misses the limits that were set beforehand (20% in values, 50% in their differences, and 85% of those with the right sign). Its mean signed error is -9.8%, and its largest is 3.71 Å². Its differences between related molecules are 38% off, and 10 of the 11 that are clearly not zero have the right sign. On those 13, BEB on G₀W₀'s levels is off by 22.7%, and misses the limits too. On 7 more (alcohols, oxides of nitrogen and C2H2), which are too few to judge, the two are off by 12.5% and 20.6%, or 16.1% and 19.5% with a rough value for SiMe4.", "The rates, and the cross sections away from the peak, aren't checked.", "On 240 measured photoelectron bands up to 20 eV, of 50 small closed-shell molecules with no metal (matched in order), G₀W₀ is off by a mean of 0.24 eV (1.6%) and at most 1.0 eV, which passes the limit of 3% that was set beforehand. On 58 measured first bands of closed shells, many with heavy atoms, G₀W₀ is off by a mean of 0.15 eV (1.3%) and at most 0.5 eV, which passes the limit of 3% that was set beforehand. Radicals' aren't checked.", "On 16 measured polarisabilities (of hydrides, halides, three metallocenes and OsO4), ωB97M-V is off by a mean of 0.31 Å³ (3.6%), which passes the limit of 6% that was set beforehand, as do its trends. Its mean signed error is -2.2%, and its largest is 0.93 Å³. Its differences between related molecules are 11% off, and 23 of the 23 that are clearly not zero have the right sign."], "vertical_ionisation_energy_eV": {"ωB97M-V": 10.7, "PBE0-D3(BJ)": 10.53, "r²SCAN-D4": 10.37, "B2GP-PLYP-D3(BJ)": 10.75, "CCSD(T)": 10.82}, "Hartree–Fock_orbitals_[binding_eV,kinetic_eV,electrons]": [[11.3, 20.3, 4, "moved to the ionisation energy"], [12.4, 24.4, 4], [15.3, 24.1, 2], [16.4, 25.4, 2], [18.2, 25.6, 2], [24.2, 29.1, 2], [28.7, 15.5, 2], [31.9, 19.9, 2], [309.1, 436.2, 2]], "BEB_cross_section_Å²": {"12 eV": 0.374, "15 eV": 1.68, "20 eV": 3.98, "30 eV": 7.04, "50 eV": 9.39, "70 eV": 9.74, "100 eV": 9.27, "200 eV": 7.11, "500 eV": 4.05, "1000 eV": 2.42}, "its_peak": {"eV": 68, "Å²": 9.74}, "BEB_rate_coefficient_for_Maxwellian_electrons_m³_per_s": {"kT = 2 eV": {"value": 2.4e-16, "with_the_methods'_highest_and_lowest_ionisation_energies": [2.3e-16, 2.9e-16]}, "kT = 3 eV": {"value": 2.1e-15, "with_the_methods'_highest_and_lowest_ionisation_energies": [2e-15, 2.4e-15]}, "kT = 5 eV": {"value": 1.4e-14, "with_the_methods'_highest_and_lowest_ionisation_energies": [1.4e-14, 1.5e-14]}, "kT = 10 eV": {"value": 7.1e-14, "with_the_methods'_highest_and_lowest_ionisation_energies": [7e-14, 7.5e-14]}}, "on_G₀W₀'s_levels": {"G₀W₀_levels_[binding_eV,kinetic_eV,electrons,make-up]": [[10.9, 21.0, 4, "82% Br 4p"], [11.9, 24.2, 4, "74% Cl 3p"], [14.7, 24.8, 2, "34% Br 4p, 29% C 2p"], [15.6, 25.9, 2, "39% Cl 3p, 34% C 2p"], [16.9, 25.6, 2, "58% C 2p, 27% H 1s"], [21.7, 30.2, 2, "27% C 2s"], [25.2, 15.4, 2, "57% Br 4s, 25% Cl 3s"], [27.5, 20.3, 2, "43% Cl 3s, 26% C 2s"], [282.8, 435.7, 2, "100% C 1s", "DFT's"]], "BEB_cross_section_Å²": {"12 eV": 0.319, "15 eV": 1.75, "20 eV": 4.23, "30 eV": 7.55, "50 eV": 10.0, "70 eV": 10.4, "100 eV": 9.84, "200 eV": 7.51, "500 eV": 4.26, "1000 eV": 2.55}, "its_peak": {"eV": 66, "Å²": 10.4}, "BEB_rate_coefficient_for_Maxwellian_electrons_m³_per_s": {"kT = 2 eV": 2.5e-16, "kT = 3 eV": 2.2e-15, "kT = 5 eV": 1.5e-14, "kT = 10 eV": 7.6e-14}, "agreement": "Its first level, at 10.89 eV, is 1% above ωB97M-V's vertical ionisation energy without its spin–orbit shift. Its peak is 6% above that on Hartree–Fock's levels, and its rate at kT = 3 eV is 4% above theirs."}, "in_ωB97M-V": {"dipole_moment_D": 1.52, "mean_polarisability_Å³": 7.54}, "atoms_in_ωB97X-D3(BJ)_Å": "C 0.000 0.000 0.000; H 0.244 -1.057 0.027; H 0.017 0.388 -1.013; Cl 1.183 0.875 0.963; Br -1.791 0.202 0.672", "run_times": ["ωB97X-D3(BJ) relaxations of a neutral species, with its vibrations, and its single points in four functionals and with spin–orbit coupling, and its ions at that structure, its Hartree–Fock orbitals and its dipole in small fields, in PySCF (5 atoms): 255 s on 4 vCPUs (AMD EPYC).", "ωB97X-D3(BJ) single points of a neutral and its cation, with the neutral's Hartree–Fock orbitals and G0W0 levels, in PySCF (5 atoms): 32 s on 4 vCPUs (AMD EPYC)."]}